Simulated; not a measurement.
{"formula": "YB6", "space_group": "Pm-3m", "property": "relaxed structure and ground state", "method": {"name": "MS2", "program": "VASP 6.6.1", "in_general": "The crystal is relaxed with density functional theory in VASP, a plane-wave PAW code, using MS2, a meta-GGA functional, with spin. DFT starts from a learned potential's guess (PET-MAD or PET-OMat) where that lies near the starting structure, and from the starting structure too where the guess goes far. A few collinear magnetic orders are tried wherever a moment survives, and the relaxation keeps the starting symmetry unless such an order lowers it. All this is at 0 K, for perfectly ordered crystals, without zero-point energy, spin–orbit coupling, a Hubbard U or long-range dispersion forces. VASP gives the energies, forces and stresses, and our own optimiser moves the atoms and the cell, with the stress corrected for the finite cutoff. In our tests, runs on one structure settled in states up to 0.17 eV per atom apart, and volumes were up to 8% too small."}, "structure": {"cell": {"a": 4.082}, "sites": [["Y", "1a", 0, 0, 0], ["B", "6f", 0.1991, 0.5, 0.5]], "relaxed_in": "MS2", "starting_structure": "a calculated one from the Materials Project", "before_relaxation": {"space_group": "Pm-3m", "cell": {"a": 4.09}, "sites": [["Y", "1a", 0, 0, 0], ["B", "6f", 0.1989, 0.5, 0.5]]}}, "values": {"volume_Å3_per_atom": 9.71, "density_g_per_cm3": 3.75, "formation_energy_eV_per_atom": -0.405, "band_gap_eV": 0.0, "magnetic_order": "none"}, "notes_on_the_results": {"notes": ["Relaxed YB₆: space group Pm-3m, 7 atoms in the primitive cell, 9.71 Å³ per atom, 3.75 g/cm³", "Neighbours: Y has 24 B at 3.00 Å. B has 5 B (1 at 1.63 and 4 at 1.74 Å) and 4 Y at 3.00 Å.", "Formation energy: −0.405 eV per atom, from hcp Y (space group P6_3/mmc, ferromagnetic in MS2, unlike the real metal) and α-rhombohedral B (space group R-3m).", "Magnetism: no moments survive from a start with parallel spins.", "Band gap (MS2): none, so it is a metal. The density of states at the Fermi level, averaged over about 0.1 eV, is 0.11 per eV per atom."]}, "run_times": {"this_calculation": ["VASP, MS2 single point, 2 runs (7 atoms): 29 s (5×5×5 k-mesh, spin-polarised, light settings) and 29 s (686 k-points) on 4 vCPUs (Intel Xeon).", "The learned potential PET-OMat, finite-difference Hessian to precondition DFT's relaxation (7 atoms): 5 s on 4 vCPUs (AMD EPYC).", "VASP, MS2 relaxation (7 atoms, 500 k-points, 3 steps): 67 s on 4 vCPUs (Intel Xeon).", "VASP, MS2 single point with band energies (7 atoms, 686 k-points, bands at 78 k-points): 97 s on 4 vCPUs (AMD EPYC).", "Together these used 15 vCPU-minutes."]}}